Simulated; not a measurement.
{"formula": "Mo2SeS3", "space_group": "P3m1", "property": "band gap under pressure", "method": {"name": "r²SCAN+rVV10, from cells of slightly less and more volume with the shape and atoms relaxed, at 0 K", "program": "dft", "known_error": "In our tests of r²SCAN on nine mostly stiff crystals without moments, the gap's dE/d ln V was on average 1.0 eV from the measured one and its dE/dP 7 meV per GPa, though a soft crystal's error per GPa can be many times that."}, "notes": ["Its molecules, chains or layers are only weakly bound to one another, so the modulus, and any slope per GPa, is rough."], "caution": "The crystal's structure or ground state is in some doubt; see the notes after the results.", "structure": {"cell": {"a": 3.205, "c": 12.595}, "sites": [["Mo", "1a", 0, 0, 0], ["Mo", "1b", "1/3", "2/3", 0.4899], ["Se", "1a", 0, 0, 0.6252], ["S", "1a", 0, 0, 0.3682], ["S", "1b", "1/3", "2/3", 0.1228], ["S", "1b", "1/3", "2/3", 0.8773]], "relaxed_in": "r²SCAN+rVV10", "starting_structure": "a calculated one from the Materials Project"}, "values": {"gap_slope_with_pressure_meV_per_GPa": -32.1, "gap_slope_with_log_volume_eV": 1.3, "least_direct_gap_slope_with_log_volume_eV": -1.21, "hydrostatic_bulk_modulus_GPa": 40.5}, "ground_state": {"method": "r²SCAN+rVV10", "program": "dft", "energy_above_hull_meV_per_atom": 7, "band_gap_eV": 0.8, "magnetic_order": "none"}, "notes_on_the_results": {"notes": ["With 2% less and more volume (steps of 0.02 in ln V), and the shape and atoms relaxed, the pressure changes by +0.92 and −0.70 GPa, which is a bulk modulus of 40.5 GPa. Each 1% of volume changes a by 0.11% and c by 0.78%.", "The r²SCAN+rVV10 gap changes by −30 meV when squeezed and by +22 meV when stretched, so dE/d ln V is 1.30 eV and dE/dP is −32.1 meV per GPa.", "The least direct gap changes by +23 meV when squeezed and by −25 meV when stretched, so its dE/d ln V is −1.21 eV and its dE/dP is 29.9 meV per GPa.", "The remaining notes are on the crystal's structure and ground state.", "An estimate puts this formula's other structure higher. It rests on a stored DFT result in the DFT code's r²SCAN, shifted by a fit to the scale of the DFT code's r²SCAN+rVV10. Only the shift depends on a structure that a learned potential relaxed.", "At its size, the gap in r²SCAN+rVV10 is typically 20 to 40% too narrow, by our tests, and can be under half the real one."]}, "run_times": {"this_property": ["r²SCAN+rVV10 relaxation in a fixed cell, 5 runs (6 atoms, 432 k-points): from 5 s (1 step) to 11 s (4 steps) on 16 vCPUs (AMD EPYC), summing to 38 s.", "r²SCAN+rVV10 single point with band energies, 3 runs (6 atoms, 225 k-points, bands at 51 k-points): 7 s each on 4 vCPUs (AMD EPYC), summing to 21 s.", "Together these used 12 vCPU-minutes."]}}